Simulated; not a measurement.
{"material": "amorphous Sn₆₆Si₂₇Zn₇ oxide", "family": "amorphous oxide semiconductors", "design": {"base": "Sn", "second": "Zn", "second_percent": 7, "third": "Si", "third_percent": 27, "fourth": null, "fourth_percent": 0}, "nominal_atomic_percent": {"O": 65.87, "Si": 9.22, "Sn": 22.53, "Zn": 2.39}, "method": "One cell of this glass, which learned potentials quenched from the melt and DFT then relaxed. One cell's values scatter about the glass's. Springs kept the hot anions from pairing. So fast a quench leaves more disorder than a real glass has, and the composition may really crystallise or unmix. VASP then calculated the cells in r²SCAN+rVV10 at one k-point, without spin. A cell counts as relaxed if no force is over 0.15 eV/Å. A learned potential proposes how the ions follow a strain or a field, and directions in which it slides are pinned. That can leave one cell's modulus a fifth too high. The moduli are Voigt's averages, an upper bound. Neighbours are counted within 1.32 times the cation's usual distance to its three nearest anions, and their means are over the cations. The mean bond length averages each kind of bond's median. The formation energy is from the elements' crystals and molecules, whose runs had their own cutoff and k-meshes, with no correction. The electrons' responses are plain r²SCAN's. ε∞ is from our DFT code, by perturbation theory on a 3×3×3 mesh, with the cells as VASP had relaxed them. The ions' part of κ is VASP's, with Born charges from a finite field at one k-point. The spectrum is VASP's, of independent electrons on a 3×3×3 mesh, with the empty bands raised by HSE06's shift. Tauc's line is fitted where α is 30,000 to 200,000 per cm, and no gap is given where it ends well below the cells' lowest transitions. The index is at 633 nm, from our DFT code's ε∞, with that spectrum's dispersion.", "check_against_measurements": {"summary": "Against measurements on dense films and bulk glasses of oxides and oxynitrides, this method's mean error, and its root-mean-square error in a change, were: density 1% low and 5% (45 cases); Young's modulus 18% low and 21% (29 cases); index 1% high and 3% (34 cases); dielectric constant κ 3% low and 37% (76 cases); Tauc gap 13% low and 23% (31 cases, and 1 with no value). Over amorphous materials of all sorts, they were 1% high and 2% for 50 bond lengths, and 1% high and 13% for 53 coordination numbers. No formation energy or thermal conductivity was compared. Those cases had ε∞ from VASP's finite field at one k-point, so the index and κ with our DFT code's ε∞ haven't been compared with measurements.", "properties": {"density": {"bar": "met", "least_change_taken_as_resolved": "12%"}, "Young's modulus": {"bar": "missed, with an error in a change of 21% (23% among films), against a bar of 11% and 64% for predicting no change", "least_change_taken_as_resolved": "26%"}, "refractive index": {"bar": "missed, with an error in a change of 4.1% among films, against a bar of 3.5% and 19% for predicting no change", "least_change_taken_as_resolved": "7%"}, "dielectric constant κ": {"bar": "missed, with an error in a change of 37% (45% among films), against a bar of 15% and 90% for predicting no change", "least_change_taken_as_resolved": "57%"}, "mean bond length": {"bar": "missed, with an error in a change of 2.7% among films, against a bar of 2% and 22% for predicting no change", "least_change_taken_as_resolved": "4%"}, "mean coordination number": {"bar": "missed, with an error in a change of 13% (15% among films), against a bar of 10% and 69% for predicting no change", "least_change_taken_as_resolved": "17%"}}}, "atoms_in_the_cell": {"O": 65, "Si": 9, "Sn": 22, "Zn": 3}, "density_g_per_cm3": 5.365, "youngs_modulus_gpa": 94.934, "mean_coordination": 5.147, "mean_bond_length_angstrom": 1.962, "formation_energy_ev_per_atom": -2.011, "static_dielectric_constant": 10.749, "refractive_index": 1.941, "tauc_gap_ev": 2.975, "bulk_modulus_gpa": 77.909, "shear_modulus_gpa": 36.6, "electronic_dielectric_constant": 3.637, "hse06_gap_between_levels_at_gamma_ev": 2.91, "failures": [], "structure_from_the_learned_potential": {"cubic_cell_side_angstrom": 10.854, "positions_angstrom": {"O": [[4.982, 5.118, 7.418], [4.902, 4.024, 4.738], [10.193, 3.557, 9.067], [1.854, 10.443, 6.277], [6.833, 0.073, 3.548], [4.204, 9.544, 4.669], [3.383, 9.878, 0.661], [7.044, 8.309, 4.027], [1.49, 4.886, 3.277], [4.417, 1.077, 3.059], [2.282, 7.886, 6.818], [0.462, 10.795, 0.789], [2.988, 1.257, 8.953], [5.188, 8.96, 1.915], [2.198, 8.161, 3.657], [7.957, 5.696, 3.769], [10.373, 9.353, 6.949], [5.102, 2.512, 10.208], [9.914, 6.071, 2.019], [3.142, 7.018, 9.232], [0.821, 5.416, 7.271], [9.044, 10.71, 1.778], [10.182, 1.444, 4.297], [7.848, 7.953, 1.39], [9.262, 1.24, 7.308], [5.556, 8.164, 10.456], [1.131, 2.102, 6.846], [9.368, 6.468, 9.731], [2.953, 6.441, 1.785], [2.881, 3.908, 9.724], [0.742, 2.186, 2.234], [10.646, 9.556, 4.145], [1.081, 5.608, 10.836], [3.019, 3.793, 6.593], [2.088, 2.533, 4.473], [8.075, 4.172, 6.972], [4.813, 10.258, 9.404], [7.852, 10.037, 8.384], [7.602, 10.689, 5.91], [3.505, 5.999, 5.188], [7.162, 4.38, 9.348], [2.774, 1.724, 0.444], [5.536, 6.343, 3.092], [6.893, 1.684, 7.871], [7.354, 7.434, 8.247], [7.177, 2.536, 4.694], [7.618, 5.253, 1.136], [6.486, 6.439, 5.738], [2.37, 9.533, 8.802], [0.423, 8.176, 1.46], [0.575, 7.57, 8.886], [9.264, 3.7, 2.868], [9.409, 6.607, 6.827], [8.449, 1.71, 10.231], [6.377, 10.543, 0.456], [6.713, 2.865, 1.836], [10.205, 4.45, 5.284], [2.075, 0.051, 2.938], [9.395, 9.088, 10.106], [0.342, 6.85, 4.907], [5.261, 9.542, 6.991], [0.285, 0.391, 9.217], [5.034, 5.459, 0.261], [3.963, 3.615, 2.321], [3.801, 1.345, 6.267]], "Si": [[3.532, 2.472, 9.992], [4.163, 4.786, 6.066], [2.522, 2.363, 6.07], [2.088, 7.911, 8.404], [10.653, 5.821, 6.091], [7.798, 0.477, 7.384], [6.706, 6.699, 4.193], [5.007, 9.647, 0.214], [8.646, 5.087, 2.37]], "Sn": [[8.397, 2.923, 8.596], [0.041, 0.147, 2.823], [0.226, 0.413, 7.209], [7.252, 9.735, 2.046], [9.648, 7.526, 0.568], [6.187, 8.968, 8.714], [1.117, 8.71, 5.395], [5.657, 2.569, 3.443], [3.604, 10.672, 7.514], [9.578, 0.204, 10.613], [3.075, 5.665, 10.692], [9.48, 8.064, 8.256], [0.146, 5.308, 9.143], [6.271, 3.869, 0.227], [1.982, 0.023, 10.36], [6.066, 9.754, 5.059], [1.006, 6.751, 2.704], [0.19, 3.32, 3.802], [3.483, 9.521, 2.852], [2.728, 1.974, 2.501], [3.725, 5.334, 3.336], [6.871, 5.594, 7.568]], "Zn": [[6.133, 6.865, 1.122], [8.243, 4.05, 5.065], [8.338, 1.06, 4.412]]}}, "structure_relaxed_by_dft": {"cubic_cell_side_angstrom": 10.827, "positions_angstrom": {"O": [[4.997, 5.107, 7.407], [4.904, 3.999, 4.729], [10.156, 3.531, 9.068], [1.85, 10.423, 6.247], [6.789, 0.094, 3.548], [4.192, 9.531, 4.667], [3.36, 9.861, 0.654], [7.041, 8.301, 3.997], [1.496, 4.878, 3.272], [4.391, 1.045, 3.004], [2.291, 7.878, 6.796], [0.446, 10.78, 0.779], [2.975, 1.263, 8.909], [5.165, 8.943, 1.91], [2.194, 8.146, 3.654], [7.938, 5.676, 3.758], [10.343, 9.324, 6.923], [5.09, 2.501, 10.187], [9.898, 6.051, 2.027], [3.139, 6.999, 9.215], [0.832, 5.396, 7.271], [9.006, 10.688, 1.783], [10.19, 1.423, 4.316], [7.827, 7.931, 1.39], [9.229, 1.256, 7.276], [5.522, 8.143, 10.422], [1.127, 2.108, 6.813], [9.345, 6.439, 9.711], [2.946, 6.442, 1.777], [2.867, 3.913, 9.69], [0.724, 2.198, 2.209], [10.594, 9.512, 4.128], [1.076, 5.588, 0.007], [3.018, 3.791, 6.59], [2.106, 2.539, 4.449], [8.064, 4.16, 6.944], [4.801, 10.257, 9.378], [7.844, 10.026, 8.379], [7.61, 10.622, 5.898], [3.517, 5.992, 5.176], [7.138, 4.375, 9.322], [2.754, 1.725, 0.425], [5.525, 6.33, 3.082], [6.847, 1.678, 7.832], [7.346, 7.436, 8.235], [7.161, 2.502, 4.703], [7.61, 5.224, 1.126], [6.484, 6.46, 5.73], [2.363, 9.511, 8.781], [0.42, 8.171, 1.458], [0.572, 7.558, 8.867], [9.243, 3.674, 2.882], [9.38, 6.574, 6.828], [8.405, 1.72, 10.208], [6.367, 10.518, 0.452], [6.699, 2.849, 1.853], [10.194, 4.422, 5.282], [2.048, 0.062, 2.94], [9.37, 9.066, 10.09], [0.335, 6.827, 4.903], [5.252, 9.506, 6.974], [0.263, 0.387, 9.174], [5.023, 5.432, 0.276], [3.951, 3.603, 2.308], [3.808, 1.343, 6.239]], "Si": [[3.52, 2.472, 9.948], [4.171, 4.774, 6.057], [2.528, 2.366, 6.049], [2.087, 7.891, 8.383], [10.631, 5.794, 6.088], [7.773, 0.479, 7.358], [6.697, 6.689, 4.176], [4.982, 9.635, 0.212], [8.631, 5.06, 2.364]], "Sn": [[8.359, 2.917, 8.561], [0.028, 0.13, 2.81], [0.216, 0.422, 7.164], [7.223, 9.712, 2.053], [9.621, 7.499, 0.571], [6.178, 8.965, 8.705], [1.103, 8.685, 5.384], [5.644, 2.515, 3.451], [3.592, 10.644, 7.485], [9.531, 0.209, 10.581], [3.074, 5.653, 10.672], [9.461, 8.048, 8.241], [0.151, 5.273, 9.136], [6.264, 3.845, 0.234], [1.962, 0.033, 10.32], [6.058, 9.714, 5.053], [1.004, 6.74, 2.7], [0.203, 3.307, 3.801], [3.469, 9.523, 2.85], [2.707, 1.977, 2.473], [3.714, 5.321, 3.325], [6.882, 5.597, 7.546]], "Zn": [[6.114, 6.853, 1.112], [8.23, 4.025, 5.034], [8.341, 1.04, 4.413]]}}, "run_times": ["melt and quench on the learned potential PET-MAD-S 1.6, 6 runs (97 to 100 atoms): 6,099 to 15,128 s each on 4 vCPUs (AMD EPYC).", "r²SCAN response to a field in our DFT code, 4 runs (97 to 100 atoms): 26 to 33 s each on one H100."]}